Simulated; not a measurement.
{"formula": "MnFe3", "space_group": "Fm-3m", "property": "magnetic ground state among collinear orders", "method": {"name": "r²SCAN", "program": "dft", "known_error": "On metals of V to Ni other than oxides and halides in our tests, it told rightly whether a magnet has a net moment or is an antiferromagnet in 82 of 96, made strong magnets' net moments 14% too large on average, and gave moments to 13 of 22 that have no magnetic order. Its competing phases and elements may have used any of our builds. Put on one zero, their energies agreed within 0.13 meV per atom in nine of ten, but about one magnetic run in fifty ended in another state."}, "notes": ["The moments are spins alone, and a site's is that within a sphere whose radius is about 0.4 of its atom's shortest bond.", "A label such as Fe1 counts that element's sites, in the structure's order.", "Moments that are too large can reverse the polarisation's sign, as they do in iron.", "r²SCAN puts the magnetic metals Cr, Fe and Co too low in energy beside many of their compounds, so one that has been made can seem unstable, most of all where that element is among its competing phases.", "In our tests r²SCAN made most magnetic metals' net moments too large, a few by over half. A weak moment can be several times too large, and even a large one may not be real."], "caution": "Some of these results are doubtful; see the notes after them.", "structure": {"cell": {"a": 5.853}, "sites": [["Mn", "4a", 0, 0, 0], ["Fe", "4b", 0.5, 0.5, 0.5], ["Fe", "8c", 0.25, 0.25, 0.25]], "relaxed_in": "r²SCAN", "starting_structure": "a calculated one from the Alexandria database"}, "values": {"magnetic_order": "ferromagnetic", "kind_of_order_is_decided_in_this_method": false, "net_moment_μB_per_formula_unit": 11.7, "magnetisation_T": 2.72, "site_moments_μB": {"Mn": 3.46, "Fe1": 2.81, "Fe2": 2.95}, "spin_polarisation_at_fermi_level_percent": -69, "list_of_orders": [{"order": "parallel spins", "energy_meV_per_magnetic_atom": 0}, {"order": "spins opposed in 1/4 of the Fe2–Mn pairs at 2.53 Å, 1/3 of the Fe1–Mn pairs at 2.92 Å and 1/3 of the Fe2–Fe2 pairs at 2.92 Å", "energy_meV_per_magnetic_atom": 75}, {"order": "Fe opposed to Mn (spins opposed in all of the Fe2–Mn pairs at 2.53 Å, all of the Fe1–Mn pairs at 2.92 Å and none of the Fe2–Fe2 pairs at 2.92 Å)", "energy_meV_per_magnetic_atom": 81}]}, "ground_state": {"method": "r²SCAN", "program": "dft", "energy_above_hull_meV_per_atom": 119}, "notes_on_the_results": {"notes": ["By their coarse meshes of k-points, the list's energies can be several meV off.", "The polarisation is averaged over about 0.1 eV, and is negative since it favours the minority spin.", "The crystal's relaxation moved far from the starting structure.", "The crystal's relaxation began in space group I4/mmm with 4 atoms in the primitive cell, and ended within 0.03 Å of the higher symmetry of space group Fm-3m.", "The magnetic order is undecided, since the lowest states are too close to rank with confidence. One of them has a net moment of 4.0 μB per formula unit, and the values are for another.", "This is the lowest state found from 16 collinear starts. The list's distances and energies, per Mn or Fe atom, are from rougher runs with fewer k-points, on the structure relaxed from parallel spins. With the two compared states relaxed and with the full k-points, the best other state, with Fe opposed to Mn, lies 2.8 meV per Mn or Fe atom higher. That state (spins opposed in all of the Fe2–Mn pairs at 2.53 Å, all of Fe1–Mn at 2.92 Å and none of Fe2–Fe2 at 2.92 Å) ends in a cell of another shape, which differs from this one by a strain of up to 27%, so the difference isn't a coupling of the spins alone. The list leaves out further states, from +99 up.", "A start with parallel spins that is relaxed from the best other state's structure reaches no clearly lower form."]}}